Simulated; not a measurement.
{"material": "amorphous Ga₀.₉Nb₀.₁O₁.₆ on GaN", "family": "amorphous insulators on GaN and silicon carbide", "design": {"channel": "GaN", "host": "Ga", "guest": "Nb", "share": 0.1, "nitrogen": 0}, "what": "one periodic stack of amorphous Ga₀.₉Nb₀.₁O₁.₆ and GaN(0001), with two interfaces", "formula": "Ga163Nb5H18N120O86", "method": "Quenched from the melt with the learned potential PET-MAD, and partly relaxed in r²SCAN with the channel's inner planes held. The barriers use this stack's line-up, HSE06 edges for the channel, and dielectric-dependent PBE0 edges for the vibrating glass. The channel is two mirrored halves, whose backs are capped with hydrogen and face each other across a gap.", "check_against_measurements": {"summary": "Barriers for holes were compared with 18 photoemission values from three groups, mostly of simple oxides on GaN. A change of insulator within one group's values was 0.63 eV off, against 1.03 eV for predicting no change, but among the metal oxides alone it was hardly better than predicting no change. Barriers for electrons failed the same check (1.6 eV off, no better than no change), and oxynitrides, the interface's own dipole and the other properties are unchecked.", "properties": {"barrier for holes": {"bar": "missed, with an error in a change of 0.63 eV, where 0.5 was allowed and predicting no change gives 1.03", "least_change_taken_as_resolved": "0.65 eV"}}, "failed": {"barrier for electrons": "an error in a change of 1.63 eV, against a bar of 0.50 and 1.60 for predicting no change"}}, "known_limit": "Against 12 measured cases on GaN and SiC, ten of this method's conduction edges were within about 0.8 eV, as often high as low. MgO's was about 3 eV too low, and that of an oxide of Al and Ti 1.5 eV too high. So a change in the barrier for electrons between insulators was no better than predicting none.", "caveats": ["By our own rule, a cell is partly crystallised if its cations' strongest Bragg peak is over half a perfect crystal's. Glassy ones have 0.15 to 0.4 of it, and some lie between.", "The hybrid's gaps of these glasses can miss those of real films by about 2 eV either way. Silica's is 9.9 eV against a measured 8.9 (Afanas'ev and Stesmans, 2000), and MgO's barriers on GaN are 2.3 eV for holes and 0.1 for electrons, against a measured 1.2 and 2.8 (Supardan and colleagues, 2019)."], "against_photoemission": "This very pair wasn't compared. In the check's Ga₂O₃ on GaN, the insulator's conduction edge over the channel's valence edge is 0.38 eV below one group's measured value, and the barrier for holes is within 0.1 eV of one group's measured value. This design may miss by another amount.", "quench_ps": 13.8, "partly_crystallised": false, "strongest_bragg_peak_of_the_cations": 0.171, "barriers_ev": {"electrons": 0.824, "holes": 1.156}, "r2scan_gap_at_one_k_point_ev": 2.38, "largest_force_left_ev_angstrom": 0.112, "structure_from_learned_potential": {"lattice_angstrom": [[9.567, 5.524, 0.0], [-9.567, 5.524, 0.0], [0.0, 0.0, 48.447]], "sites_fractional": [["Ga", 0.9993, 0.4972, 0.5808], ["Ga", 0.1636, 0.8266, 0.5801], ["Ga", 0.0008, 0.9992, 0.5762], ["Ga", 0.1725, 0.3346, 0.5791], ["Ga", 0.3308, 0.664, 0.5822], ["Ga", 0.3341, 0.1614, 0.5764], ["Ga", 0.5007, 0.5054, 0.5782], ["Ga", 0.6718, 0.836, 0.5755], ["Ga", 0.4984, 0.9924, 0.5801], ["Ga", 0.6679, 0.33, 0.5795], ["Ga", 0.8246, 0.6557, 0.5795], ["Ga", 0.8328, 0.1675, 0.577], ["N", 0.1647, 0.6622, 0.5667], ["N", 0.3324, 0.9924, 0.5656], ["N", 0.1691, 0.1671, 0.5649], ["N", 0.3323, 0.5016, 0.5657], ["N", 0.4985, 0.8281, 0.5665], ["N", 0.5014, 0.3349, 0.5671], ["N", 0.6669, 0.6671, 0.5641], ["N", 0.8369, 0.0039, 0.5639], ["N", 0.6616, 0.161, 0.5658], ["N", 0.834, 0.495, 0.5658], ["N", 0.9957, 0.8267, 0.5672], ["N", 0.0041, 0.3339, 0.5666], ["Ga", 0.1665, 0.6657, 0.5264], ["Ga", 0.3332, 0.998, 0.5255], ["Ga", 0.1671, 0.1676, 0.5249], ["Ga", 0.3331, 0.501, 0.5257], ["Ga", 0.4985, 0.8321, 0.5259], ["Ga", 0.5009, 0.3343, 0.5258], ["Ga", 0.6669, 0.6664, 0.5247], ["Ga", 0.8338, 0.0008, 0.5243], ["Ga", 0.6652, 0.1656, 0.5255], ["Ga", 0.834, 0.4995, 0.5257], ["Ga", 0.9995, 0.8315, 0.526], ["Ga", 0.0013, 0.3344, 0.5259], ["N", 0.0, 0.5, 0.5123], ["N", 0.1667, 0.8333, 0.5123], ["N", 0.0, 0.0, 0.5123], ["N", 0.1667, 0.3333, 0.5123], ["N", 0.3333, 0.6667, 0.5123], ["N", 0.3333, 0.1667, 0.5123], ["N", 0.5, 0.5, 0.5123], ["N", 0.6667, 0.8333, 0.5123], ["N", 0.5, 0.0, 0.5123], ["N", 0.6667, 0.3333, 0.5123], ["N", 0.8333, 0.6667, 0.5123], ["N", 0.8333, 0.1667, 0.5123], ["Ga", 0.0, 0.5, 0.4719], ["Ga", 0.1667, 0.8333, 0.4719], ["Ga", 0.0, 0.0, 0.4719], ["Ga", 0.1667, 0.3333, 0.4719], ["Ga", 0.3333, 0.6667, 0.4719], ["Ga", 0.3333, 0.1667, 0.4719], ["Ga", 0.5, 0.5, 0.4719], ["Ga", 0.6667, 0.8333, 0.4719], ["Ga", 0.5, 0.0, 0.4719], ["Ga", 0.6667, 0.3333, 0.4719], ["Ga", 0.8333, 0.6667, 0.4719], ["Ga", 0.8333, 0.1667, 0.4719], ["N", 0.1667, 0.6667, 0.4587], ["N", 0.3333, 1.0, 0.4587], ["N", 0.1667, 0.1667, 0.4587], ["N", 0.3333, 0.5, 0.4587], ["N", 0.5, 0.8333, 0.4587], ["N", 0.5, 0.3333, 0.4587], ["N", 0.6667, 0.6667, 0.4587], ["N", 0.8333, 1.0, 0.4587], ["N", 0.6667, 0.1667, 0.4587], ["N", 0.8333, 0.5, 0.4587], ["N", 0.0, 0.8333, 0.4587], ["N", 1.0, 0.3333, 0.4587], ["Ga", 0.1667, 0.6667, 0.4183], ["Ga", 0.3333, 1.0, 0.4183], ["Ga", 0.1667, 0.1667, 0.4183], ["Ga", 0.3333, 0.5, 0.4183], ["Ga", 0.5, 0.8333, 0.4183], ["Ga", 0.5, 0.3333, 0.4183], ["Ga", 0.6667, 0.6667, 0.4183], ["Ga", 0.8333, 1.0, 0.4183], ["Ga", 0.6667, 0.1667, 0.4183], ["Ga", 0.8333, 0.5, 0.4183], ["Ga", 0.0, 0.8333, 0.4183], ["Ga", 1.0, 0.3333, 0.4183], ["N", 0.0, 0.5, 0.4051], ["N", 0.1667, 0.8333, 0.4051], ["N", 0.0, 0.0, 0.4051], ["N", 0.1667, 0.3333, 0.4051], ["N", 0.3333, 0.6667, 0.4051], ["N", 0.3333, 0.1667, 0.4051], ["N", 0.5, 0.5, 0.4051], ["N", 0.6667, 0.8333, 0.4051], ["N", 0.5, 0.0, 0.4051], ["N", 0.6667, 0.3333, 0.4051], ["N", 0.8333, 0.6667, 0.4051], ["N", 0.8333, 0.1667, 0.4051], ["Ga", 0.0, 0.5, 0.3647], ["Ga", 0.1667, 0.8333, 0.3647], ["Ga", 0.0, 0.0, 0.3647], ["Ga", 0.1667, 0.3333, 0.3647], ["Ga", 0.3333, 0.6667, 0.3647], ["Ga", 0.3333, 0.1667, 0.3647], ["Ga", 0.5, 0.5, 0.3647], ["Ga", 0.6667, 0.8333, 0.3647], ["Ga", 0.5, 0.0, 0.3647], ["Ga", 0.6667, 0.3333, 0.3647], ["Ga", 0.8333, 0.6667, 0.3647], ["Ga", 0.8333, 0.1667, 0.3647], ["N", 0.1667, 0.6667, 0.3515], ["N", 0.3333, 1.0, 0.3515], ["N", 0.1667, 0.1667, 0.3515], ["N", 0.3333, 0.5, 0.3515], ["N", 0.5, 0.8333, 0.3515], ["N", 0.5, 0.3333, 0.3515], ["N", 0.6667, 0.6667, 0.3515], ["N", 0.8333, 1.0, 0.3515], ["N", 0.6667, 0.1667, 0.3515], ["N", 0.8333, 0.5, 0.3515], ["N", 0.0, 0.8333, 0.3515], ["N", 1.0, 0.3333, 0.3515], ["H", 0.3333, 1.0, 0.3304], ["H", 0.1667, 0.1667, 0.3304], ["H", 0.3333, 0.5, 0.3304], ["H", 0.5, 0.8333, 0.3304], ["H", 0.6667, 0.6667, 0.3304], ["H", 0.6667, 0.1667, 0.3304], ["H", 0.8333, 0.5, 0.3304], ["H", 0.0, 0.8333, 0.3304], ["H", 1.0, 0.3333, 0.3304], ["Ga", 0.0009, 0.5003, 0.0], ["Ga", 0.1715, 0.8381, 0.0018], ["Ga", 0.0018, 0.0025, 0.0009], ["Ga", 0.1656, 0.3322, 1.0], ["Ga", 0.3338, 0.668, 0.9988], ["Ga", 0.3388, 0.1724, 0.0018], ["Ga", 0.5005, 0.5046, 0.9983], ["Ga", 0.668, 0.838, 0.0002], ["Ga", 0.5021, 0.0012, 0.0002], ["Ga", 0.6688, 0.3372, 0.0002], ["Ga", 0.8358, 0.6683, 0.0014], ["Ga", 0.8365, 0.1713, 0.9996], ["N", 0.1662, 0.6673, 0.013], ["N", 0.3395, 0.0061, 0.0142], ["N", 0.1686, 0.1668, 0.0136], ["N", 0.3325, 0.499, 0.0126], ["N", 0.5019, 0.8355, 0.0134], ["N", 0.504, 0.3401, 0.0135], ["N", 0.668, 0.6704, 0.0126], ["N", 0.8361, 0.0043, 0.0134], ["N", 0.6686, 0.17, 0.0128], ["N", 0.8357, 0.5023, 0.0136], ["N", 0.0024, 0.8359, 0.0136], ["N", 0.0015, 0.3357, 0.0135], ["Ga", 0.1668, 0.6661, 0.0534], ["Ga", 0.3349, 0.0011, 0.0541], ["Ga", 0.1669, 0.1668, 0.0538], ["Ga", 0.3334, 0.4998, 0.0529], ["Ga", 0.5001, 0.8334, 0.0535], ["Ga", 0.501, 0.3349, 0.0535], ["Ga", 0.6662, 0.6668, 0.0533], ["Ga", 0.8336, 0.0007, 0.0536], ["Ga", 0.667, 0.1671, 0.0533], ["Ga", 0.8339, 0.5, 0.0537], ["Ga", 0.0004, 0.8338, 0.0539], ["Ga", 0.0002, 0.3335, 0.0535], ["N", 0.0, 0.5, 0.0668], ["N", 0.1667, 0.8333, 0.0668], ["N", 0.0, 0.0, 0.0668], ["N", 0.1667, 0.3333, 0.0668], ["N", 0.3333, 0.6667, 0.0668], ["N", 0.3333, 0.1667, 0.0668], ["N", 0.5, 0.5, 0.0668], ["N", 0.6667, 0.8333, 0.0668], ["N", 0.5, 0.0, 0.0668], ["N", 0.6667, 0.3333, 0.0668], ["N", 0.8333, 0.6667, 0.0668], ["N", 0.8333, 0.1667, 0.0668], ["Ga", 0.0, 0.5, 0.1072], ["Ga", 0.1667, 0.8333, 0.1072], ["Ga", 0.0, 0.0, 0.1072], ["Ga", 0.1667, 0.3333, 0.1072], ["Ga", 0.3333, 0.6667, 0.1072], ["Ga", 0.3333, 0.1667, 0.1072], ["Ga", 0.5, 0.5, 0.1072], ["Ga", 0.6667, 0.8333, 0.1072], ["Ga", 0.5, 0.0, 0.1072], ["Ga", 0.6667, 0.3333, 0.1072], ["Ga", 0.8333, 0.6667, 0.1072], ["Ga", 0.8333, 0.1667, 0.1072], ["N", 0.1667, 0.6667, 0.1204], ["N", 0.3333, 1.0, 0.1204], ["N", 0.1667, 0.1667, 0.1204], ["N", 0.3333, 0.5, 0.1204], ["N", 0.5, 0.8333, 0.1204], ["N", 0.5, 0.3333, 0.1204], ["N", 0.6667, 0.6667, 0.1204], ["N", 0.8333, 1.0, 0.1204], ["N", 0.6667, 0.1667, 0.1204], ["N", 0.8333, 0.5, 0.1204], ["N", 0.0, 0.8333, 0.1204], ["N", 1.0, 0.3333, 0.1204], ["Ga", 0.1667, 0.6667, 0.1608], ["Ga", 0.3333, 1.0, 0.1608], ["Ga", 0.1667, 0.1667, 0.1608], ["Ga", 0.3333, 0.5, 0.1608], ["Ga", 0.5, 0.8333, 0.1608], ["Ga", 0.5, 0.3333, 0.1608], ["Ga", 0.6667, 0.6667, 0.1608], ["Ga", 0.8333, 1.0, 0.1608], ["Ga", 0.6667, 0.1667, 0.1608], ["Ga", 0.8333, 0.5, 0.1608], ["Ga", 0.0, 0.8333, 0.1608], ["Ga", 1.0, 0.3333, 0.1608], ["N", 0.0, 0.5, 0.174], ["N", 0.1667, 0.8333, 0.174], ["N", 0.0, 0.0, 0.174], ["N", 0.1667, 0.3333, 0.174], ["N", 0.3333, 0.6667, 0.174], ["N", 0.3333, 0.1667, 0.174], ["N", 0.5, 0.5, 0.174], ["N", 0.6667, 0.8333, 0.174], ["N", 0.5, 0.0, 0.174], ["N", 0.6667, 0.3333, 0.174], ["N", 0.8333, 0.6667, 0.174], ["N", 0.8333, 0.1667, 0.174], ["Ga", 0.0, 0.5, 0.2144], ["Ga", 0.1667, 0.8333, 0.2144], ["Ga", 0.0, 0.0, 0.2144], ["Ga", 0.1667, 0.3333, 0.2144], ["Ga", 0.3333, 0.6667, 0.2144], ["Ga", 0.3333, 0.1667, 0.2144], ["Ga", 0.5, 0.5, 0.2144], ["Ga", 0.6667, 0.8333, 0.2144], ["Ga", 0.5, 0.0, 0.2144], ["Ga", 0.6667, 0.3333, 0.2144], ["Ga", 0.8333, 0.6667, 0.2144], ["Ga", 0.8333, 0.1667, 0.2144], ["N", 0.1667, 0.6667, 0.2276], ["N", 0.3333, 1.0, 0.2276], ["N", 0.1667, 0.1667, 0.2276], ["N", 0.3333, 0.5, 0.2276], ["N", 0.5, 0.8333, 0.2276], ["N", 0.5, 0.3333, 0.2276], ["N", 0.6667, 0.6667, 0.2276], ["N", 0.8333, 1.0, 0.2276], ["N", 0.6667, 0.1667, 0.2276], ["N", 0.8333, 0.5, 0.2276], ["N", 0.0, 0.8333, 0.2276], ["N", 1.0, 0.3333, 0.2276], ["H", 0.3333, 1.0, 0.2487], ["H", 0.1667, 0.1667, 0.2487], ["H", 0.3333, 0.5, 0.2487], ["H", 0.5, 0.8333, 0.2487], ["H", 0.6667, 0.6667, 0.2487], ["H", 0.6667, 0.1667, 0.2487], ["H", 0.8333, 0.5, 0.2487], ["H", 0.0, 0.8333, 0.2487], ["H", 1.0, 0.3333, 0.2487], ["O", 0.5702, 0.4618, 0.9137], ["O", 0.1172, 0.2792, 0.9634], ["O", 0.5786, 0.992, 0.6714], ["O", 0.0252, 0.9133, 0.8796], ["O", 0.9916, 0.6912, 0.6629], ["O", 0.8661, 0.9892, 0.6658], ["O", 0.6618, 0.0134, 0.9088], ["Ga", 0.1748, 0.1561, 0.6296], ["Ga", 0.3057, 0.6452, 0.9274], ["O", 0.7383, 0.9996, 0.7188], ["Ga", 0.9949, 0.3278, 0.9422], ["O", 0.8998, 0.233, 0.8477], ["Ga", 0.8388, 0.5111, 0.9459], ["O", 0.8821, 0.482, 0.8446], ["O", 0.8734, 0.2341, 0.6661], ["O", 0.7139, 0.8613, 0.6131], ["Ga", 0.0487, 0.046, 0.6925], ["O", 0.5952, 0.359, 0.8657], ["O", 0.2066, 0.0721, 0.7139], ["Ga", 0.6904, 0.3261, 0.8372], ["Ga", 0.9996, 0.4213, 0.8538], ["Ga", 0.4586, 0.0226, 0.6921], ["Ga", 0.3624, 0.4503, 0.6411], ["Ga", 0.7194, 0.352, 0.704], ["O", 0.3423, 0.5064, 0.6746], ["O", 0.6437, 0.778, 0.7623], ["O", 0.3143, 0.8211, 0.917], ["Ga", 0.8491, 0.6362, 0.8325], ["O", 0.7754, 0.6612, 0.8653], ["O", 0.416, 0.7019, 0.7138], ["O", 0.565, 0.7518, 0.6577], ["O", 0.6012, 0.005, 0.77], ["O", 0.8256, 0.5463, 0.7157], ["O", 0.1667, 0.8157, 0.6188], ["Ga", 0.9783, 0.1217, 0.842], ["Ga", 0.0467, 0.1608, 0.7759], ["Ga", 0.7844, 0.1221, 0.8819], ["Ga", 0.8667, 0.3233, 0.753], ["Ga", 0.6481, 0.6255, 0.7478], ["O", 0.5128, 0.0042, 0.9613], ["O", 0.4854, 0.1688, 0.9205], ["O", 0.1667, 0.4732, 0.8658], ["Nb", 0.7345, 0.9668, 0.7555], ["O", 0.9195, 0.9717, 0.7649], ["O", 0.9537, 0.8036, 0.8171], ["Ga", 0.3938, 0.2828, 0.7495], ["Ga", 0.1697, 0.1557, 0.9466], ["O", 0.7002, 0.8642, 0.9618], ["Ga", 0.4496, 0.8129, 0.6435], ["O", 0.1587, 0.4642, 0.7191], ["O", 0.2171, 0.8737, 0.9653], ["O", 0.4959, 0.5547, 0.6149], ["O", 0.101, 0.5235, 0.6725], ["Ga", 0.6777, 0.0156, 0.9448], ["Ga", 0.7088, 0.4335, 0.7802], ["Ga", 0.8519, 0.0265, 0.6298], ["O", 0.8281, 0.985, 0.8642], ["O", 0.7621, 0.4056, 0.6662], ["O", 0.8465, 0.503, 0.9093], ["O", 0.3436, 0.1949, 0.9631], ["Nb", 0.1853, 0.08, 0.8857], ["O", 0.3394, 0.0859, 0.8699], ["O", 0.6486, 0.6456, 0.711], ["O", 0.8951, 0.1859, 0.7663], ["Ga", 0.2361, 0.9576, 0.7367], ["O", 0.8295, 0.1679, 0.6152], ["Ga", 0.5091, 0.6406, 0.6904], ["O", 0.4683, 0.9603, 0.6186], ["O", 0.2156, 0.2715, 0.7581], ["O", 0.3807, 0.1144, 0.7602], ["Ga", 0.3698, 0.2211, 0.6831], ["O", 0.9878, 0.4878, 0.6196], ["Ga", 0.9668, 0.6398, 0.7465], ["O", 0.8503, 0.6765, 0.9626], ["O", 0.7026, 0.4957, 0.8148], ["Ga", 0.6607, 0.6964, 0.6319], ["Ga", 0.6515, 0.4391, 0.6412], ["Ga", 0.9488, 0.8361, 0.7812], ["O", 0.8287, 0.1732, 0.9612], ["O", 0.2128, 0.3308, 0.6175], ["O", 0.1544, 0.4689, 0.9227], ["O", 0.1849, 0.1633, 0.6663], ["O", 0.7593, 0.7634, 0.9154], ["O", 0.6579, 0.1699, 0.8639], ["Ga", 0.7122, 0.5057, 0.8885], ["Ga", 0.7586, 0.0541, 0.6823], ["O", 0.9686, 0.4696, 0.9619], ["Ga", 0.2096, 0.3314, 0.7216], ["O", 0.4611, 0.3526, 0.6524], ["O", 0.9157, 0.4894, 0.7707], ["O", 0.6722, 0.3669, 0.9622], ["O", 0.346, 0.9011, 0.7185], ["Ga", 0.1392, 0.3455, 0.8933], ["O", 0.3023, 0.1177, 0.6136], ["O", 0.2151, 0.2416, 0.9123], ["O", 0.0886, 0.8332, 0.7593], ["O", 0.5072, 0.4984, 0.9604], ["O", 0.6298, 0.2502, 0.8025], ["O", 0.2933, 0.7733, 0.6661], ["O", 0.3793, 0.3436, 0.7137], ["O", 0.0601, 0.1212, 0.8107], ["O", 0.0061, 0.992, 0.9615], ["Ga", 0.5221, 0.1832, 0.883], ["O", 0.5323, 0.216, 0.7018], ["O", 0.358, 0.6813, 0.9629], ["O", 0.697, 0.614, 0.6623], ["O", 0.6785, 0.3176, 0.6173], ["O", 0.9463, 0.2418, 0.9058], ["O", 0.451, 0.6547, 0.9086], ["O", 0.0397, 0.2021, 0.706], ["Ga", 0.3195, 0.9792, 0.6324], ["O", 0.8612, 0.3185, 0.7151], ["Ga", 0.5513, 0.1373, 0.7723], ["Ga", 0.0095, 0.3531, 0.6917], ["Ga", 0.8475, 0.8351, 0.9481], ["Nb", 0.3404, 0.9673, 0.9373], ["O", 0.9413, 0.8547, 0.7006], ["O", 0.6805, 0.2923, 0.7511], ["Ga", 0.8342, 0.3251, 0.6374], ["Ga", 0.8321, 0.8358, 0.8802], ["O", 0.1302, 0.1964, 0.866], ["O", 0.0067, 0.0293, 0.6144], ["Nb", 0.2413, 0.6614, 0.7015], ["O", 0.3107, 0.6623, 0.6202], ["O", 0.3511, 0.052, 0.6665], ["O", 0.1074, 0.6721, 0.7223], ["O", 0.5523, 0.4429, 0.7625], ["Ga", 0.5571, 0.6113, 0.9279], ["Ga", 0.5099, 0.3304, 0.9426], ["O", 0.2017, 0.0158, 0.923], ["Ga", 0.1217, 0.6466, 0.6419], ["O", 0.7545, 0.6056, 0.6146], ["O", 0.8183, 0.6614, 0.7639], ["Nb", 0.8573, 0.6774, 0.686]]}, "structure_after_r2scan": {"lattice_angstrom": [[9.567, 5.524, 0.0], [-9.567, 5.524, 0.0], [0.0, 0.0, 48.447]], "sites_fractional": [["Ga", 0.9956, 0.495, 0.5816], ["Ga", 0.1609, 0.8223, 0.58], ["Ga", 0.0021, 0.0002, 0.5776], ["Ga", 0.1693, 0.331, 0.5784], ["Ga", 0.3342, 0.663, 0.5798], ["Ga", 0.3301, 0.1565, 0.5767], ["Ga", 0.5003, 0.5002, 0.578], ["Ga", 0.6689, 0.8347, 0.5769], ["Ga", 0.4963, 0.9907, 0.5803], ["Ga", 0.6652, 0.3312, 0.5799], ["Ga", 0.8314, 0.6698, 0.5801], ["Ga", 0.8308, 0.1656, 0.5776], ["N", 0.1638, 0.6581, 0.567], ["N", 0.3308, 0.989, 0.5657], ["N", 0.1685, 0.1662, 0.5645], ["N", 0.333, 0.4981, 0.5653], ["N", 0.4987, 0.8294, 0.5657], ["N", 0.4979, 0.3295, 0.5667], ["N", 0.6647, 0.6659, 0.5646], ["N", 0.8354, 0.0013, 0.5647], ["N", 0.6604, 0.1618, 0.5664], ["N", 0.8323, 0.4999, 0.5671], ["N", 0.0022, 0.8331, 0.566], ["N", 0.0011, 0.3327, 0.5667], ["Ga", 0.166, 0.6651, 0.5263], ["Ga", 0.333, 0.9975, 0.5256], ["Ga", 0.1667, 0.1669, 0.5249], ["Ga", 0.3334, 0.5003, 0.5254], ["Ga", 0.4994, 0.8329, 0.5256], ["Ga", 0.5003, 0.3332, 0.5258], ["Ga", 0.6669, 0.6667, 0.5251], ["Ga", 0.8338, 0.0003, 0.5249], ["Ga", 0.6649, 0.1657, 0.5259], ["Ga", 0.8337, 0.5005, 0.5265], ["Ga", 0.0005, 0.8331, 0.5258], ["Ga", 0.0007, 0.3342, 0.526], ["N", 0.0, 0.5, 0.5123], ["N", 0.1667, 0.8333, 0.5123], ["N", 0.0, 0.0, 0.5123], ["N", 0.1667, 0.3333, 0.5123], ["N", 0.3333, 0.6667, 0.5123], ["N", 0.3333, 0.1667, 0.5123], ["N", 0.5, 0.5, 0.5123], ["N", 0.6667, 0.8333, 0.5123], ["N", 0.5, 0.0, 0.5123], ["N", 0.6667, 0.3333, 0.5123], ["N", 0.8333, 0.6667, 0.5123], ["N", 0.8333, 0.1667, 0.5123], ["Ga", 0.0, 0.5, 0.4719], ["Ga", 0.1667, 0.8333, 0.4719], ["Ga", 0.0, 0.0, 0.4719], ["Ga", 0.1667, 0.3333, 0.4719], ["Ga", 0.3333, 0.6667, 0.4719], ["Ga", 0.3333, 0.1667, 0.4719], ["Ga", 0.5, 0.5, 0.4719], ["Ga", 0.6667, 0.8333, 0.4719], ["Ga", 0.5, 0.0, 0.4719], ["Ga", 0.6667, 0.3333, 0.4719], ["Ga", 0.8333, 0.6667, 0.4719], ["Ga", 0.8333, 0.1667, 0.4719], ["N", 0.1667, 0.6667, 0.4587], ["N", 0.3333, 1.0, 0.4587], ["N", 0.1667, 0.1667, 0.4587], ["N", 0.3333, 0.5, 0.4587], ["N", 0.5, 0.8333, 0.4587], ["N", 0.5, 0.3333, 0.4587], ["N", 0.6667, 0.6667, 0.4587], ["N", 0.8333, 1.0, 0.4587], ["N", 0.6667, 0.1667, 0.4587], ["N", 0.8333, 0.5, 0.4587], ["N", 0.0, 0.8333, 0.4587], ["N", 1.0, 0.3333, 0.4587], ["Ga", 0.1667, 0.6667, 0.4183], ["Ga", 0.3333, 1.0, 0.4183], ["Ga", 0.1667, 0.1667, 0.4183], ["Ga", 0.3333, 0.5, 0.4183], ["Ga", 0.5, 0.8333, 0.4183], ["Ga", 0.5, 0.3333, 0.4183], ["Ga", 0.6667, 0.6667, 0.4183], ["Ga", 0.8333, 1.0, 0.4183], ["Ga", 0.6667, 0.1667, 0.4183], ["Ga", 0.8333, 0.5, 0.4183], ["Ga", 0.0, 0.8333, 0.4183], ["Ga", 1.0, 0.3333, 0.4183], ["N", 0.0, 0.5, 0.4051], ["N", 0.1667, 0.8333, 0.4051], ["N", 0.0, 0.0, 0.4051], ["N", 0.1667, 0.3333, 0.4051], ["N", 0.3333, 0.6667, 0.4051], ["N", 0.3333, 0.1667, 0.4051], ["N", 0.5, 0.5, 0.4051], ["N", 0.6667, 0.8333, 0.4051], ["N", 0.5, 0.0, 0.4051], ["N", 0.6667, 0.3333, 0.4051], ["N", 0.8333, 0.6667, 0.4051], ["N", 0.8333, 0.1667, 0.4051], ["Ga", 0.0, 0.5, 0.3647], ["Ga", 0.1667, 0.8333, 0.3647], ["Ga", 0.0, 0.0, 0.3647], ["Ga", 0.1667, 0.3333, 0.3647], ["Ga", 0.3333, 0.6667, 0.3647], ["Ga", 0.3333, 0.1667, 0.3647], ["Ga", 0.5, 0.5, 0.3647], ["Ga", 0.6667, 0.8333, 0.3647], ["Ga", 0.5, 0.0, 0.3647], ["Ga", 0.6667, 0.3333, 0.3647], ["Ga", 0.8333, 0.6667, 0.3647], ["Ga", 0.8333, 0.1667, 0.3647], ["N", 0.1667, 0.6667, 0.3515], ["N", 0.3333, 1.0, 0.3515], ["N", 0.1667, 0.1667, 0.3515], ["N", 0.3333, 0.5, 0.3515], ["N", 0.5, 0.8333, 0.3515], ["N", 0.5, 0.3333, 0.3515], ["N", 0.6667, 0.6667, 0.3515], ["N", 0.8333, 1.0, 0.3515], ["N", 0.6667, 0.1667, 0.3515], ["N", 0.8333, 0.5, 0.3515], ["N", 0.0, 0.8333, 0.3515], ["N", 1.0, 0.3333, 0.3515], ["H", 0.3333, 1.0, 0.3304], ["H", 0.1667, 0.1667, 0.3304], ["H", 0.3333, 0.5, 0.3304], ["H", 0.5, 0.8333, 0.3304], ["H", 0.6667, 0.6667, 0.3304], ["H", 0.6667, 0.1667, 0.3304], ["H", 0.8333, 0.5, 0.3304], ["H", 0.0, 0.8333, 0.3304], ["H", 1.0, 0.3333, 0.3304], ["Ga", 0.9993, 0.5, 0.9999], ["Ga", 0.1704, 0.8379, 0.0017], ["Ga", 0.0002, 0.0021, 0.0008], ["Ga", 0.164, 0.3318, 0.9998], ["Ga", 0.3323, 0.6675, 0.9987], ["Ga", 0.3372, 0.1725, 0.0019], ["Ga", 0.4997, 0.5044, 0.9986], ["Ga", 0.6667, 0.8379, 0.0004], ["Ga", 0.5003, 0.0008, 0.0002], ["Ga", 0.6673, 0.3368, 0.0003], ["Ga", 0.8347, 0.6681, 0.0014], ["Ga", 0.8352, 0.1709, 0.9996], ["N", 0.165, 0.6672, 0.0129], ["N", 0.3382, 0.0061, 0.0142], ["N", 0.1671, 0.1666, 0.0136], ["N", 0.3314, 0.4989, 0.0125], ["N", 0.5002, 0.8349, 0.0134], ["N", 0.5029, 0.3398, 0.0135], ["N", 0.6674, 0.6705, 0.0127], ["N", 0.8352, 0.0043, 0.0135], ["N", 0.6673, 0.1697, 0.0129], ["N", 0.8343, 0.5021, 0.0136], ["N", 0.0015, 0.8359, 0.0136], ["N", 0.0002, 0.3356, 0.0135], ["Ga", 0.1666, 0.6661, 0.0533], ["Ga", 0.3347, 0.0012, 0.054], ["Ga", 0.1666, 0.1668, 0.0538], ["Ga", 0.3331, 0.4998, 0.0529], ["Ga", 0.4998, 0.8334, 0.0534], ["Ga", 0.5008, 0.3348, 0.0536], ["Ga", 0.6661, 0.6669, 0.0533], ["Ga", 0.8335, 0.0008, 0.0536], ["Ga", 0.6667, 0.167, 0.0532], ["Ga", 0.8337, 0.5, 0.0537], ["Ga", 0.0003, 0.8338, 0.0538], ["Ga", 0.0, 0.3335, 0.0535], ["N", 0.0, 0.5, 0.0668], ["N", 0.1667, 0.8333, 0.0668], ["N", 0.0, 0.0, 0.0668], ["N", 0.1667, 0.3333, 0.0668], ["N", 0.3333, 0.6667, 0.0668], ["N", 0.3333, 0.1667, 0.0668], ["N", 0.5, 0.5, 0.0668], ["N", 0.6667, 0.8333, 0.0668], ["N", 0.5, 0.0, 0.0668], ["N", 0.6667, 0.3333, 0.0668], ["N", 0.8333, 0.6667, 0.0668], ["N", 0.8333, 0.1667, 0.0668], ["Ga", 0.0, 0.5, 0.1072], ["Ga", 0.1667, 0.8333, 0.1072], ["Ga", 0.0, 0.0, 0.1072], ["Ga", 0.1667, 0.3333, 0.1072], ["Ga", 0.3333, 0.6667, 0.1072], ["Ga", 0.3333, 0.1667, 0.1072], ["Ga", 0.5, 0.5, 0.1072], ["Ga", 0.6667, 0.8333, 0.1072], ["Ga", 0.5, 0.0, 0.1072], ["Ga", 0.6667, 0.3333, 0.1072], ["Ga", 0.8333, 0.6667, 0.1072], ["Ga", 0.8333, 0.1667, 0.1072], ["N", 0.1667, 0.6667, 0.1204], ["N", 0.3333, 1.0, 0.1204], ["N", 0.1667, 0.1667, 0.1204], ["N", 0.3333, 0.5, 0.1204], ["N", 0.5, 0.8333, 0.1204], ["N", 0.5, 0.3333, 0.1204], ["N", 0.6667, 0.6667, 0.1204], ["N", 0.8333, 1.0, 0.1204], ["N", 0.6667, 0.1667, 0.1204], ["N", 0.8333, 0.5, 0.1204], ["N", 0.0, 0.8333, 0.1204], ["N", 1.0, 0.3333, 0.1204], ["Ga", 0.1667, 0.6667, 0.1608], ["Ga", 0.3333, 1.0, 0.1608], ["Ga", 0.1667, 0.1667, 0.1608], ["Ga", 0.3333, 0.5, 0.1608], ["Ga", 0.5, 0.8333, 0.1608], ["Ga", 0.5, 0.3333, 0.1608], ["Ga", 0.6667, 0.6667, 0.1608], ["Ga", 0.8333, 1.0, 0.1608], ["Ga", 0.6667, 0.1667, 0.1608], ["Ga", 0.8333, 0.5, 0.1608], ["Ga", 0.0, 0.8333, 0.1608], ["Ga", 1.0, 0.3333, 0.1608], ["N", 0.0, 0.5, 0.174], ["N", 0.1667, 0.8333, 0.174], ["N", 0.0, 0.0, 0.174], ["N", 0.1667, 0.3333, 0.174], ["N", 0.3333, 0.6667, 0.174], ["N", 0.3333, 0.1667, 0.174], ["N", 0.5, 0.5, 0.174], ["N", 0.6667, 0.8333, 0.174], ["N", 0.5, 0.0, 0.174], ["N", 0.6667, 0.3333, 0.174], ["N", 0.8333, 0.6667, 0.174], ["N", 0.8333, 0.1667, 0.174], ["Ga", 0.0, 0.5, 0.2144], ["Ga", 0.1667, 0.8333, 0.2144], ["Ga", 0.0, 0.0, 0.2144], ["Ga", 0.1667, 0.3333, 0.2144], ["Ga", 0.3333, 0.6667, 0.2144], ["Ga", 0.3333, 0.1667, 0.2144], ["Ga", 0.5, 0.5, 0.2144], ["Ga", 0.6667, 0.8333, 0.2144], ["Ga", 0.5, 0.0, 0.2144], ["Ga", 0.6667, 0.3333, 0.2144], ["Ga", 0.8333, 0.6667, 0.2144], ["Ga", 0.8333, 0.1667, 0.2144], ["N", 0.1667, 0.6667, 0.2276], ["N", 0.3333, 1.0, 0.2276], ["N", 0.1667, 0.1667, 0.2276], ["N", 0.3333, 0.5, 0.2276], ["N", 0.5, 0.8333, 0.2276], ["N", 0.5, 0.3333, 0.2276], ["N", 0.6667, 0.6667, 0.2276], ["N", 0.8333, 1.0, 0.2276], ["N", 0.6667, 0.1667, 0.2276], ["N", 0.8333, 0.5, 0.2276], ["N", 0.0, 0.8333, 0.2276], ["N", 1.0, 0.3333, 0.2276], ["H", 0.3333, 1.0, 0.2487], ["H", 0.1667, 0.1667, 0.2487], ["H", 0.3333, 0.5, 0.2487], ["H", 0.5, 0.8333, 0.2487], ["H", 0.6667, 0.6667, 0.2487], ["H", 0.6667, 0.1667, 0.2487], ["H", 0.8333, 0.5, 0.2487], ["H", 0.0, 0.8333, 0.2487], ["H", 1.0, 0.3333, 0.2487], ["O", 0.561, 0.4571, 0.9136], ["O", 0.1139, 0.2783, 0.9634], ["O", 0.5593, 0.9622, 0.6708], ["O", 0.015, 0.9077, 0.8802], ["O", 0.9711, 0.6683, 0.6656], ["O", 0.8453, 0.9636, 0.6653], ["O", 0.653, 0.0117, 0.9092], ["Ga", 0.1873, 0.1703, 0.6317], ["Ga", 0.3002, 0.6431, 0.927], ["O", 0.7123, 0.974, 0.7189], ["Ga", 0.9907, 0.3262, 0.942], ["O", 0.8915, 0.2255, 0.8483], ["Ga", 0.8347, 0.5096, 0.9459], ["O", 0.867, 0.4687, 0.8454], ["O", 0.8523, 0.2091, 0.6665], ["O", 0.6851, 0.8625, 0.6151], ["Ga", 0.0143, 0.0062, 0.6917], ["O", 0.584, 0.3489, 0.8661], ["O", 0.1769, 0.0317, 0.7133], ["Ga", 0.6742, 0.312, 0.837], ["Ga", 0.9887, 0.4139, 0.8544], ["Ga", 0.4366, 0.9888, 0.6921], ["Ga", 0.3496, 0.4946, 0.6349], ["Ga", 0.6935, 0.3139, 0.7071], ["O", 0.3211, 0.4813, 0.6715], ["O", 0.6172, 0.7464, 0.76], ["O", 0.31, 0.8192, 0.9164], ["Ga", 0.8334, 0.6183, 0.8326], ["O", 0.7633, 0.6521, 0.8652], ["O", 0.3993, 0.6683, 0.7131], ["O", 0.5525, 0.7209, 0.6579], ["O", 0.5783, 0.9776, 0.7706], ["O", 0.8083, 0.5151, 0.7166], ["O", 0.1568, 0.7933, 0.6186], ["Ga", 0.9668, 0.111, 0.8429], ["Ga", 0.0194, 0.1278, 0.7769], ["Ga", 0.7747, 0.1159, 0.8819], ["Ga", 0.8446, 0.2934, 0.7543], ["Ga", 0.6235, 0.5936, 0.747], ["O", 0.5091, 0.0026, 0.9615], ["O", 0.4799, 0.1649, 0.9209], ["O", 0.1572, 0.4683, 0.8657], ["Nb", 0.7087, 0.9372, 0.7554], ["O", 0.8926, 0.9401, 0.7654], ["O", 0.9406, 0.7797, 0.8159], ["Ga", 0.3688, 0.2528, 0.751], ["Ga", 0.1657, 0.1539, 0.9467], ["O", 0.6971, 0.8637, 0.962], ["Ga", 0.4541, 0.8071, 0.6438], ["O", 0.1431, 0.4291, 0.7178], ["O", 0.2146, 0.8735, 0.9653], ["O", 0.5141, 0.5233, 0.6162], ["O", 0.0752, 0.495, 0.673], ["Ga", 0.6739, 0.0149, 0.9451], ["Ga", 0.69, 0.4129, 0.7802], ["Ga", 0.8455, 0.0213, 0.6298], ["O", 0.8162, 0.9761, 0.865], ["O", 0.7319, 0.3688, 0.669], ["O", 0.8388, 0.4997, 0.9093], ["O", 0.34, 0.1963, 0.9633], ["Nb", 0.1765, 0.0743, 0.8858], ["O", 0.3294, 0.0781, 0.8701], ["O", 0.6207, 0.5956, 0.7095], ["O", 0.869, 0.1539, 0.7675], ["Ga", 0.2157, 0.9242, 0.7364], ["O", 0.8193, 0.1647, 0.6157], ["Ga", 0.4851, 0.602, 0.6892], ["O", 0.4535, 0.9455, 0.6183], ["O", 0.1886, 0.2357, 0.7591], ["O", 0.3578, 0.0831, 0.7602], ["Ga", 0.332, 0.1755, 0.6854], ["O", 0.9774, 0.478, 0.6206], ["Ga", 0.949, 0.6076, 0.7464], ["O", 0.8476, 0.6754, 0.9626], ["O", 0.6865, 0.4758, 0.8151], ["Ga", 0.6684, 0.6929, 0.6319], ["Ga", 0.5976, 0.3829, 0.6471], ["Ga", 0.9247, 0.8039, 0.78], ["O", 0.8258, 0.1717, 0.9613], ["O", 0.2129, 0.3352, 0.6163], ["O", 0.1495, 0.4664, 0.9224], ["O", 0.1533, 0.125, 0.6672], ["O", 0.7516, 0.7594, 0.9158], ["O", 0.6452, 0.1583, 0.8635], ["Ga", 0.7018, 0.4969, 0.8884], ["Ga", 0.7407, 0.0291, 0.6826], ["O", 0.9644, 0.4681, 0.9619], ["Ga", 0.1789, 0.2868, 0.7222], ["O", 0.4156, 0.2958, 0.6549], ["O", 0.8937, 0.46, 0.7716], ["O", 0.6683, 0.3652, 0.9622], ["O", 0.3237, 0.8647, 0.7181], ["Ga", 0.1319, 0.3409, 0.8931], ["O", 0.2853, 0.0995, 0.6132], ["O", 0.206, 0.2363, 0.9122], ["O", 0.064, 0.8009, 0.7581], ["O", 0.5066, 0.4993, 0.9607], ["O", 0.6122, 0.2299, 0.8024], ["O", 0.2773, 0.7362, 0.6643], ["O", 0.3515, 0.3064, 0.715], ["O", 0.039, 0.0966, 0.8117], ["O", 0.0015, 0.9906, 0.9615], ["Ga", 0.5118, 0.1735, 0.8832], ["O", 0.5071, 0.1762, 0.703], ["O", 0.349, 0.6785, 0.9627], ["O", 0.6778, 0.5725, 0.6595], ["O", 0.6719, 0.3259, 0.6181], ["O", 0.9382, 0.2388, 0.9058], ["O", 0.446, 0.6522, 0.9086], ["O", 0.0084, 0.162, 0.707], ["Ga", 0.3029, 0.9613, 0.6321], ["O", 0.8426, 0.2883, 0.7166], ["Ga", 0.5302, 0.1116, 0.7728], ["Ga", 0.9884, 0.3237, 0.6925], ["Ga", 0.8431, 0.8331, 0.9482], ["Nb", 0.3365, 0.9647, 0.937], ["O", 0.9002, 0.8167, 0.7011], ["O", 0.6589, 0.2655, 0.7509], ["Ga", 0.8197, 0.3135, 0.6387], ["Ga", 0.8221, 0.8269, 0.8803], ["O", 0.1224, 0.1918, 0.8661], ["O", 0.0099, 0.0498, 0.6145], ["Nb", 0.2241, 0.628, 0.7011], ["O", 0.3461, 0.649, 0.6179], ["O", 0.3214, 0.0105, 0.6675], ["O", 0.0928, 0.6343, 0.7237], ["O", 0.5282, 0.4139, 0.7631], ["Ga", 0.5521, 0.6089, 0.928], ["Ga", 0.5055, 0.3287, 0.9428], ["O", 0.197, 0.0143, 0.9232], ["Ga", 0.0919, 0.6317, 0.645], ["O", 0.8234, 0.7076, 0.6156], ["O", 0.7926, 0.6278, 0.7636], ["Nb", 0.8241, 0.6387, 0.6869]]}, "definitions": "The barrier for holes is the channel's valence edge less the insulator's, and that for electrons is the insulator's conduction edge less the channel's. By our own rule, the glass's valence edge passes over one filled level for every 20 anions, which in oxides usually puts it 0.2 to 0.7 eV under the highest, and with nitrogen can put it further. Its conduction edge passes over up to as many empty levels that are spread over fewer than ten atoms.", "run_times": ["r²SCAN and HSE06 on the channel's crystal (4 atoms): 11 s on 16 vCPUs (Intel Xeon).", "melt, quench and vibrations of the glass with PET-MAD, 6 runs (120 atoms): 2,551 to 3,313 s each on 4 vCPUs (AMD EPYC).", "r²SCAN relaxation of the glass in the DFT code, 6 runs (120 atoms): 232 to 789 s each on 16 vCPUs (AMD EPYC, Intel Xeon).", "levels of the glass in the DFT code, once with HSE06 and twice with dielectric-dependent PBE0, 6 runs (120 atoms): 422 to 808 s each on 16 vCPUs (AMD EPYC, Intel Xeon).", "melt and quench of the insulator on the channel with PET-MAD, 10 runs (302 atoms): 739 to 1,854 s each on 16 vCPUs (AMD EPYC, Intel Xeon).", "r²SCAN relaxation of the stack in the DFT code, 10 runs (392 atoms): 300 to 1,055 s each on 16 vCPUs (AMD EPYC, Intel Xeon)."]}